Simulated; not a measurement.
{"formula": "SrAlSi5O2N7", "space_group": "P1", "property": "large polarons", "method": {"name": "r²SCAN, by Fröhlich's model and Feynman's solution of it, from the band masses, the Born charges and the vibrations at Γ", "program": "dft", "known_error": "In our tests on six simple semiconductors and halides, the electrons' coupling lay within 20% of the value that follows from measurements in five (listed by Devreese, arXiv:cond-mat/0004497) and was half of it in CuCl (whose measured phonon we took from memory), and holes, edges of d or f bands and compounds of Pb, Bi or Po weren't tested."}, "notes": ["Masses are in electron masses, at the polar phonons' energy from each band edge, and α is the Fröhlich coupling. The model leaves out short-range forces, which can trap a carrier whatever its α.", "Here k is in the reciprocal vectors of the cell that is given.", "The remaining notes are on the crystal's structure and ground state.", "The gap in r²SCAN is typically 20 to 30% too narrow, by our tests."], "caution": "Some of these results are doubtful; see the notes after them.", "values": {"electron_frohlich_coupling": 2.5, "electron_polaron_binding_meV": 128, "electron_polaron_mass_m_e": 0.77, "hole_frohlich_coupling": 5.31, "hole_polaron_binding_meV": 285, "hole_polaron_mass_m_e": null, "mean_longitudinal_polar_phonon_meV": 49}, "structure": {"cell": {"a": 4.897, "b": 6.782, "c": 6.814, "alpha": 74.94, "beta": 69.41, "gamma": 68.91}, "sites": [["Sr", "1a", 0, 0, 0], ["Al", "1a", 0.5637, 0.4952, 0.1316], ["Si", "1a", 0.065, 0.2982, 0.3182], ["Si", "1a", 0.2277, 0.8231, 0.4648], ["Si", "1a", 0.2449, 0.4329, 0.8385], ["Si", "1a", 0.5581, 0.1079, 0.518], ["Si", "1a", 0.7322, 0.624, 0.6439], ["O", "1a", 0.3531, 0.7394, 0.2334], ["O", "1a", 0.8157, 0.4651, 0.4758], ["N", "1a", 0.0548, 0.651, 0.6694], ["N", "1a", 0.3768, 0.193, 0.754], ["N", "1a", 0.4328, 0.2638, 0.3018], ["N", "1a", 0.5072, 0.5268, 0.8728], ["N", "1a", 0.5132, 0.8595, 0.5328], ["N", "1a", 0.958, 0.0652, 0.4276], ["N", "1a", 0.9814, 0.4039, 0.0828]], "relaxed_in": "r²SCAN", "starting_structure": "a calculated one from the Materials Project"}, "ground_state": {"method": "r²SCAN", "program": "dft", "energy_above_hull_meV_per_atom": 21, "magnetic_order": "none"}, "notes_on_the_results": {"notes": ["ε∞ is 3.61 and ε₀ is 12.0, and 1/ε∞ − 1/ε₀, as a mean over directions, is 0.191. The longitudinal polar modes that screen most lie between 11 and 143 meV. One mean stands for them only roughly.", "Electrons, at Γ: the conductivity mass is 0.47, and α uses ⟨√m⟩² = 0.47. Summed over the polar modes, α is 2.50, and with a mean phonon of 49 meV the length √(ħ/2mω) is 12.8 Å. The polaron is bound by 128 meV, and its mass is 0.77.", "Holes, at the zone-boundary point k = (0, 0.5, 0.5): the conductivity mass is 2.0, and α uses ⟨√m⟩² = 2.1. Summed over the polar modes, α is 5.31, and with a mean phonon of 50 meV the length √(ħ/2mω) is 6.0 Å. The polaron is bound by 285 meV, and its mass is 13. With the band's anisotropy, the coupling is taken to add to the polaron's mass as α = 5.96 would in a round band. By direction and band, the masses run from about 1.4 to 5.3 or more, so one mass stands for them only roughly. The polaron's mass counts as no value, since at so strong a coupling it rises steeply with any error in α, and the carrier may trap itself."]}, "run_times": {"this_property": ["r²SCAN DFPT Γ-point phonons, permittivity and Born charges with their ground state (16 atoms, 60 k-points, further k-points of its own for the field's response): 53 s on 16 vCPUs (Intel Xeon).", "r²SCAN single point with band energies, 2 runs (16 atoms, 60 k-points, bands at 189 k-points): 11 to 16 s each on 16 vCPUs (AMD EPYC).", "Together these used 21 vCPU-minutes."]}}